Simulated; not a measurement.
{"formula": "Ba2TiO4", "space_group": "I4/mmm", "property": "dielectric response", "method": {"name": "r²SCAN perturbation theory, at 0 K", "program": "dft", "known_error": "In our tests against measurements, in r²SCAN, electronic permittivities under 5, in transition metals' compounds, were typically 10% off (4 crystals)."}, "notes": ["The indices and the reflectance, at normal incidence, hold well below the gap and above the vibrations, and the polarisability is by Clausius and Mossotti's relation. A single permittivity is a mean over directions, and the single index and the reflectance follow from the mean electronic permittivity. The principal indices are listed lowest first, and the birefringence is their spread.", "Tensors have x along a and y in the plane of a and b, and a Born tensor is that of the atom at its site's listed position, with a row for each direction of the field. An element's sites are numbered in the structure's order.", "The listed frequencies are harmonic, at Γ and transverse, with each degenerate set given once, and a negative one is imaginary. Stability away from Γ wasn't calculated.", "The remaining notes are on the crystal's structure and ground state.", "The gap in r²SCAN is typically 20 to 30% too narrow, by our tests."], "values": {"static_permittivity": null, "electronic_permittivity": 4.75, "ionic_permittivity": null, "refractive_index": 2.18, "principal_refractive_indices": [2.142, 2.197, 2.197], "birefringence": 0.055, "reflectance_below_the_gap": 0.138, "electronic_polarisability_Å3_per_formula_unit": 14.2, "static_permittivity_tensor": null, "electronic_permittivity_tensor": [[4.83, 0, 0], [0, 4.83, 0], [0, 0, 4.59]], "born_charges_e": [{"site": "Ba", "mean": 2.72, "tensor": [[2.67, 0, 0], [0, 2.67, 0], [0, 0, 2.83]]}, {"site": "Ti", "mean": 6.07, "tensor": [[6.61, 0, 0], [0, 6.61, 0], [0, 0, 4.98]]}, {"site": "O1", "mean": -3.0, "tensor": [[-2.18, 0, 0], [0, -5.25, 0], [0, 0, -1.57]]}, {"site": "O2", "mean": -2.76, "tensor": [[-2.26, 0, 0], [0, -2.26, 0], [0, 0, -3.74]]}], "infrared_active_frequencies_cm-1": [-126, 165, 183, 254, 354, 470, 476], "permittivity_that_each_adds": null, "other_optical_frequencies_cm-1": [99, 153, 278, 332, 519], "highest_polar_longitudinal_frequency_cm-1": 624}, "measured": ["Measured on Ba2TiO4 (P21/c): refractive index 1.891 (at 589 nm, least principal value).", "Measured on Ba2TiO4 (P21/c): refractive index 1.954 (at 589 nm, greatest principal value)."], "structure": {"cell": {"a": 4.006, "c": 13.346}, "sites": [["Ba", "4e", 0, 0, 0.3554], ["Ti", "2a", 0, 0, 0], ["O", "4c", 0, 0.5, 0], ["O", "4e", 0, 0, 0.1478]], "relaxed_in": "r²SCAN", "starting_structure": "a calculated one from the Alexandria database"}, "ground_state": {"method": "r²SCAN", "program": "dft", "energy_above_hull_meV_per_atom": 15, "magnetic_order": "none"}, "notes_on_the_results": {"notes": ["The static permittivity is too unsure to count as a result. A vibration at Γ is imaginary, at 126i cm⁻¹, so in r²SCAN the crystal would distort, unless zero-point motion or heat holds it. The ions' response holds only at a minimum. Moving the atoms along the vibration at 126i cm⁻¹ would lower the space group to Imm2 or Fmm2, or further, depending on how its components are combined. From the electrons and the real vibrations alone, the static permittivity would be 8.65 in the plane of a and b and 19.9 along c, with a mean of 12.4.", "The lowest optical vibration's kinetic energy is 51% O and 49% Ti, and the highest one's 99% O.", "By site, the lowest vibration's kinetic energy is 49% Ti, 32% O1 and 19% O2.", "The structure's symmetry forbids piezoelectricity.", "The remaining notes are on the crystal's structure and ground state.", "The crystal lies 15 meV per atom above another structure of this formula, a measured one (COD 2107242) in space group P2_1/c."]}, "run_times": {"this_property": ["r²SCAN DFPT Γ-point phonons, permittivity and Born charges with their ground state (7 atoms, 147 k-points, further k-points of its own for the field's response): 16 s on 16 vCPUs (AMD EPYC)."]}}